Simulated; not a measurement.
{"formula": "Na2ScInBr6", "space_group": "R3", "property": "relaxed structure and formation energy", "method": {"name": "r²SCAN+rVV10", "program": "dft"}, "notes": ["A learned potential took the relaxation's first steps, and DFT finished it. No distortion of lower symmetry was looked for, except any that an order of spins or orbitals brings, so the crystal may be unstable against one.", "The hull is built from a list of measured and predicted phases of these elements, in the same method. Most of those were relaxed by a learned potential and then loosely by DFT, which in a few left the potential's cell as it was.", "In our tests the cohesive energies of 22 transition metals missed by 0.4 eV per atom on average, and a compound carries its elements' errors in proportion.", "A label such as Na1 counts that element's sites, in the structure's order.", "The formation energy is relative to bcc Na, hcp Sc (ferromagnetic in r²SCAN+rVV10, unlike the real metal; the moments lower that metal by about 40 meV per Sc atom), fcc In and solid Br₂.", "Our list of phases has no other structure of this formula, so none was compared.", "The gap of a halide in r²SCAN+rVV10 is typically 25 to 35% too narrow, by our tests."], "values": {"formation_energy_eV_per_atom": -1.612, "energy_above_hull_meV_per_atom": 38, "cohesive_energy_eV_per_atom": 3.41, "band_gap_eV": 2.45, "gap_is_direct": false, "least_direct_gap_eV": 2.55, "density_g_per_cm3": 3.71, "volume_Å3_per_atom": 30.67, "magnetic_order": "none", "dimensions_of_bonding": 3, "is_polar": true, "nearest_neighbours_Å": {"Sc–Br": 2.64, "Na–Br": 2.89, "In–Br": 3.1}, "neighbours": {"Na1": "6 Br (3 at 2.89 and 3 at 2.96 Å) [NaBr₆ octahedron, angles 77 to 96°]", "Na2": "6 Br (3 at 2.91 and 3 at 3.01 Å) [NaBr₆ octahedron, angles 74 to 99°]", "Sc": "6 Br (3 at 2.64 and 3 at 2.68 Å) [ScBr₆ octahedron, angles 86 to 94°]", "In": "6 Br (3 at 3.10 and 3 at 3.41 Å) [InBr₆ octahedron, angles 80 to 104°]", "Br1": "1 Sc at 2.64 Å, 2 Na at 2.91 and 2.96 Å and 1 In at 3.41 Å", "Br2": "1 Sc at 2.68 Å, 2 Na at 2.89 and 3.01 Å and 1 In at 3.10 Å"}, "shortest_distances_of_other_pairs_Å": {"Na–In": 3.8, "Na–Sc": 3.81}, "lowest_mixture_of_other_formulas": [{"formula": "NaBr", "space_group": "Fm-3m", "share_of_atoms": 0.4, "formation_energy_eV_per_atom": -1.8, "structure_is_from": "the Materials Project"}, {"formula": "ScBr3", "space_group": "R-3", "share_of_atoms": 0.4, "formation_energy_eV_per_atom": -1.954, "structure_is_by_analogy": true}, {"formula": "InBr", "space_group": "Cmcm", "share_of_atoms": 0.2, "formation_energy_eV_per_atom": -0.741, "structure_is_from": "the Materials Project"}], "energy_above_that_mixture_meV_per_atom": 38}, "structure": {"cell": {"a": 7.281, "c": 20.045}, "sites": [["Na", "3a", 0, 0, 0], ["Na", "3a", 0, 0, 0.4803], ["Sc", "3a", 0, 0, 0.6706], ["In", "3a", 0, 0, 0.1894], ["Br", "9b", -0.0005, 0.3041, 0.7426], ["Br", "9b", 0.0395, 0.7326, 0.5879]], "relaxed_in": "r²SCAN+rVV10", "before_relaxation": {"source": "a calculated one from the Alexandria database", "space_group": "R3", "cell": {"a": 7.462, "c": 20.472}, "sites": [["Na", "3a", 0, 0, 0], ["Na", "3a", 0, 0, 0.4829], ["Sc", "3a", 0, 0, 0.6757], ["In", "3a", 0, 0, 0.1922], ["Br", "9b", 0.0061, 0.3034, 0.7463], ["Br", "9b", 0.0273, 0.7304, 0.5938]]}}, "notes_on_the_results": {"notes": ["Through its 6 Br, Na1 shares a face with 1 In, edges with 3 Sc, and corners with 6 Na (Na–Br–Na 122 to 145°) and 3 In. Through its 6 Br, Na2 shares a face with 1 Sc, edges with 3 In, and corners with 6 Na (Na–Br–Na 122 to 145°) and 3 Sc. Through its 6 Br, Sc shares a face with 1 Na, edges with 3 Na, and corners with 3 Na and 6 In. Through its 6 Br, In shares a face with 1 Na, edges with 3 Na, and corners with 3 Na and 6 Sc.", "No moments survive from a start with parallel spins.", "The band gap is indirect, from the zone-boundary point k = (0, 0, 1.5) to the zone-boundary point k = (0.5, 0, 0.5). The least direct gap lies at the zone-boundary point k = (0.5, 0, 0.5). Here k is in the reciprocal axes of the conventional cell."], "on_the_method": {"known_error": "On compounds with a large volume per atom in our tests, it missed measured formation enthalpies by 0.06 eV per atom and volumes by 1.7% on average. Its competing phases and elements may have used any of our builds. Put on one zero, their energies agreed within 0.13 meV per atom in nine of ten, but about one magnetic run in fifty ended in another state."}}, "run_times": {"relaxation_and_ground_state": ["The learned potential PET-MAD, first guess at the structure, which DFT may not use (10 atoms): 16 s on 4 vCPUs (Intel Xeon).", "r²SCAN+rVV10 single point (10 atoms, 3×3×3 k-mesh, spin-polarised): 21 s on 4 vCPUs (Intel Xeon).", "r²SCAN+rVV10 relaxation (10 atoms, 3×3×3 k-mesh, 8 steps): 22 s on 4 vCPUs (Intel Xeon).", "r²SCAN+rVV10 relaxation (10 atoms, 5×5×5 k-mesh, 2 steps): 10 s on 16 vCPUs (Intel Xeon).", "r²SCAN+rVV10 single point with band energies (10 atoms, 50 k-points, bands at 38 k-points): 12 s on 16 vCPUs (Intel Xeon).", "r²SCAN+rVV10 single point with band energies, 2 runs (10 atoms, 50 k-points): 14 s (bands at 7 k-points) and 25 s (bands at 12 k-points) on 4 vCPUs (Intel Xeon).", "Together these used 12 vCPU-minutes."]}}